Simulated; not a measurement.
{"formula": "CoTcCl6", "space_group": "C2/m", "property": "relaxed structure and formation energy", "method": {"name": "r²SCAN+U+rVV10 (U = 2.3 eV on Co)", "program": "dft", "known_error": "On oxides and halides with a U in our tests, it missed measured formation enthalpies by 0.03 eV per atom and volumes by 2% on average. Its competing phases and elements may have used any of our builds. Put on one zero, their energies agreed within 0.13 meV per atom in nine of ten, but about one magnetic run in fifty ended in another state."}, "notes": ["A learned potential took the relaxation's first steps, and DFT finished it. No distortion of lower symmetry was looked for, except any that an order of spins or orbitals brings, so the crystal may be unstable against one.", "The hull is built from a list of measured and predicted phases of these elements, in the same method. Most of those were relaxed by a learned potential and then loosely by DFT, which in a few left the potential's cell as it was.", "The energies of the metals with a U, and of O₂, F₂ and Cl₂, each have a shift that is fitted to measured formation enthalpies.", "The density takes Tc's mass number as 98.", "A label such as Cl1 counts that element's sites, in the structure's order.", "The formation energy is relative to Co's fitted energy, hcp Tc and Cl₂'s fitted energy.", "Our list of phases has no other structure of this formula, so none was compared.", "Technetium has no stable isotope, so this crystal is radioactive.", "Its gap is called direct or indirect in the zone of the magnetic cell, which is twice as large as the crystal's primitive cell and folds its bands.", "r²SCAN+U+rVV10 can choose the wrong magnetic order, or give one to a crystal that really has none."], "caution": "Some of these results are doubtful; see the notes after them.", "values": {"formation_energy_eV_per_atom": -0.965, "energy_above_hull_meV_per_atom": 26, "band_gap_eV": 1.9, "gap_is_direct": true, "least_direct_gap_eV": 1.9, "density_g_per_cm3": 3.18, "volume_Å3_per_atom": 24.11, "magnetic_order": "antiferromagnetic", "kind_of_order_is_decided_in_this_method": true, "net_moment_μB_per_formula_unit": 0.0, "dimensions_of_bonding": 1, "is_polar": false, "nearest_neighbours_Å": {"Tc–Cl": 2.36, "Co–Cl": 2.43}, "neighbours": {"Co": "6 Cl (4 at 2.43 and 2 at 2.46 Å) and 2 Tc at 2.99 Å [CoCl₆ octahedron, angles 83 to 97°]", "Tc": "6 Cl (2 at 2.36 and 4 at 2.37 Å) and 2 Co at 2.99 Å [TcCl₆ octahedron, angles 87 to 93°]", "Cl1": "1 Tc at 2.36 Å and 1 Co at 2.46 Å (Tc–Cl–Co 77°)", "Cl2": "1 Tc at 2.37 Å and 1 Co at 2.43 Å (Tc–Cl–Co 77°)"}, "lowest_mixture_of_other_formulas": [{"formula": "TcCl4", "space_group": "Pbca", "share_of_atoms": 0.625, "formation_energy_eV_per_atom": -0.95, "structure_is_from": "the Materials Project"}, {"formula": "CoCl2", "space_group": "R-3m", "share_of_atoms": 0.375, "formation_energy_eV_per_atom": -1.06, "structure_is_from": "the Materials Project"}], "energy_above_that_mixture_meV_per_atom": 26}, "structure": {"cell": {"a": 6.093, "b": 10.578, "c": 5.987, "beta": 89.14}, "sites": [["Co", "2a", 0, 0, 0], ["Tc", "2c", 0, 0, 0.5], ["Cl", "4i", 0.3102, 0, 0.2593], ["Cl", "8j", 0.1511, 0.1542, 0.7395]], "relaxed_in": "r²SCAN+U+rVV10 (U = 2.3 eV on Co)", "before_relaxation": {"source": "a calculated one from the Alexandria database", "space_group": "C2/m", "cell": {"a": 6.927, "b": 11.845, "c": 5.903, "beta": 91.14}, "sites": [["Co", "2a", 0, 0, 0], ["Tc", "2c", 0, 0, 0.5], ["Cl", "4i", 0.2756, 0, 0.2676], ["Cl", "8j", 0.1333, 0.1393, 0.7502]]}}, "notes_on_the_results": {"notes": ["Through its 6 Cl, Co shares faces with 2 Tc. Through its 6 Cl, Tc shares faces with 2 Co.", "The strongest bonds, judged by their lengths, form chains, and the shortest contact between those is Cl–Cl at 3.66 Å.", "In its magnetic order, a distortion shifts atoms by up to 0.03 Å, which is averaged out in the structure that is given. Before that averaging, Co has 6 Cl at 2.42 to 2.48 Å.", "Occupations of the d shells' natural orbitals, out of 1 for each spin, with U = 2.3 eV on Co: Co, majority 1.00 × 4, 0.99 and minority 1.00, 0.97, 0.16, 0.14, 0.04.", "The electrons with a U may settle in several states, and this is the lowest that a search found in this cell.", "The crystal has moments on Tc, which has no U, and in our tests on such compounds the gap in r²SCAN+U+rVV10 was typically a third of HSE06's."]}, "run_times": {"relaxation_and_ground_state": ["The learned potential PET-OMat, first guess at the structure, which DFT may not use (8 atoms): 8 s on 4 vCPUs (AMD EPYC).", "r²SCAN+U+rVV10 single point, 18 runs: from 7 s (8 atoms, 32 k-points, spin-polarised, light settings) to 32 s (16 atoms, 20 k-points, spin-polarised, light settings) on 4 vCPUs (Intel Xeon), summing to 5.4 min.", "r²SCAN+U+rVV10 single point, 12 runs (spin-polarised, light settings): from 5 s (16 atoms, 18 k-points) to 28 s (32 atoms, 16 k-points) on 16 vCPUs, summing to 3.0 min.", "r²SCAN+U+rVV10 search for the lowest filling of the orbitals, 2 runs (12 k-points, spin-polarised, light settings): 84 s (16 atoms) and 1.8 min (8 atoms) on 4 vCPUs (Intel Xeon).", "r²SCAN+U+rVV10 relaxation, 9 runs (spin-polarised): from 9 s (8 atoms, 60 k-points, 2 steps) to 2.3 min (16 atoms, 36 k-points, 8 steps) on 16 vCPUs, summing to 5.6 min.", "r²SCAN+U+rVV10 single point with band energies, 2 runs (16 atoms, 144 k-points, spin-polarised): 32 s (bands at 7 k-points) and 94 s (bands at 76 k-points) on 16 vCPUs.", "Together these used 3.5 vCPU-hours."]}}